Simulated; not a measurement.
{"formula": "C10H8AgN3O2", "space_group": "P2/c", "property": "band gap under pressure", "method": {"name": "r²SCAN+rVV10, from cells of slightly less and more volume with the shape and atoms relaxed, at 0 K", "program": "dft", "known_error": "In our tests of r²SCAN on nine mostly stiff crystals without moments, the gap's dE/d ln V was on average 1.0 eV from the measured one and its dE/dP 7 meV per GPa, though a soft crystal's error per GPa can be many times that."}, "notes": ["Its molecules, chains or layers are only weakly bound to one another, so the modulus, and any slope per GPa, is rough.", "The remaining notes are on the crystal's structure and ground state.", "r²SCAN+rVV10 puts Cu's and Ag's filled d levels too high, so such a compound's gap is typically 0.6 to 1.1 eV too narrow, and can close."], "caution": "Some of these results are doubtful; see the notes after them.", "structure": {"cell": {"a": 7.337, "b": 5.896, "c": 11.47, "beta": 108.52}, "sites": [["Ag", "2e", 0, -0.0019, 0.25], ["C", "4g", 0.203, 0.1611, 0.5165], ["C", "4g", 0.3008, 0.2002, 0.9903], ["C", "4g", 0.3212, 0.1676, 0.6376], ["C", "4g", 0.4229, 0.2086, 0.1102], ["C", "4g", 0.4354, 0.0208, 0.1862], ["O", "4g", 0.1419, 0.4092, 0.2448], ["N", "2e", 0, 0.5224, 0.25], ["N", "4g", 0.1922, 0.0187, 0.9434], ["H", "4g", 0.1111, 0.3036, 0.4759], ["H", "4g", 0.2882, 0.3424, 0.9281], ["H", "4g", 0.3186, 0.3163, 0.6929], ["H", "4g", 0.5122, 0.3562, 0.1435]], "relaxed_in": "r²SCAN+rVV10", "starting_structure": "a measured one from the Crystallography Open Database"}, "values": {"gap_slope_with_pressure_meV_per_GPa": null, "gap_slope_with_log_volume_eV": null, "least_direct_gap_slope_with_log_volume_eV": null, "hydrostatic_bulk_modulus_GPa": 14.0}, "ground_state": {"method": "r²SCAN+rVV10", "program": "dft", "energy_above_hull_meV_per_atom": 364, "band_gap_eV": 1.04, "magnetic_order": "none"}, "notes_on_the_results": {"notes": ["With 2% less and more volume (steps of 0.02 in ln V), and the shape and atoms relaxed, the pressure changes by +0.30 and −0.25 GPa, which is a bulk modulus of 14.0 GPa. Each 1% of volume changes a by −0.45%, b by 0.74% and c by 1.26%, and the angles too.", "The r²SCAN+rVV10 gap changes by −49 meV when squeezed and by +75 meV when stretched. Those make no single slope. The squeezed side alone gives a dE/d ln V of 2.46 eV and the stretched side 3.75, and neither counts as a result.", "The least direct gap changes by −25 meV when squeezed and by +50 meV when stretched. Those make no single slope. The squeezed side alone gives a dE/d ln V of 1.24 eV and the stretched side 2.52, and neither counts as a result.", "Its elastic constants didn't settle whether the structure is mechanically stable, and these results are for it with its symmetry kept.", "The remaining notes are on the crystal's structure and ground state.", "Its volume ends 5% smaller than in the measured structure from which it began. The calculation leaves out thermal and zero-point expansion."]}, "run_times": {"this_property": ["r²SCAN+rVV10 relaxation in a fixed cell, 9 runs (48 atoms, 96 k-points): from 19 s (1 step) to 64 s (7 steps) on 16 vCPUs, summing to 6.5 min.", "r²SCAN+rVV10 single point with band energies, 3 runs (48 atoms): from 12 s (24 k-points, bands at 32 k-points) to 19 s (48 k-points, bands at 54 k-points) on 16 vCPUs (AMD EPYC), summing to 44 s.", "Together these used 1.9 vCPU-hours."]}}